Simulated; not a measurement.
{"formula": "C7H5Cl2NO", "space_group": "Cc", "property": "band gap", "method": {"name": "HSE06, without phonons or spin–orbit coupling, but for the values that name the coupling", "program": "dft", "known_error": "In our tests on crystals of molecules or rare-gas atoms, HSE06's gap was 2 to 4.6 eV narrower than our G₀W₀'s and 3.8 narrower than one measured band gap, though 0.3 above one edge of absorption."}, "notes": ["HSE06's band edges were sought on its k-mesh, at points where the ground state's bands lie at or near their edges, and where its own levels pointed to a narrower gap. So a place that symmetry doesn't fix is usually taken from those bands, and is only rough.", "Coordinates of k are in the reciprocal axes of the conventional cell."], "values": {"band_gap_eV": 4.63, "gap_type": "indirect", "valence_top_at": "zone-boundary point k = (0, 1, 0)", "conduction_bottom_at": "Γ", "least_direct_gap_eV": 4.79, "least_direct_gap_at": "near k = (0, 0.18, 0)", "band_gap_with_spin_orbit_eV": 4.63}, "structure": {"cell": {"a": 7.831, "b": 14.503, "c": 7.033, "beta": 108.22}, "sites": [["C", "4a", 0, 0.0232, 0], ["C", "4a", 0.0144, 0.072, 0.5098], ["C", "4a", 0.024, 0.2301, 0.0017], ["C", "4a", 0.1476, 0.0753, 0.1109], ["C", "4a", 0.1677, 0.118, 0.6241], ["C", "4a", 0.3042, 0.0316, 0.228], ["C", "4a", 0.3113, 0.0636, 0.7329], ["H", "4a", 0.0623, 0.302, 0.0434], ["H", "4a", 0.1748, 0.1925, 0.6279], ["H", "4a", 0.2528, 0.2044, 0.2176], ["H", "4a", 0.3785, 0.4438, 0.409], ["H", "4a", 0.4197, 0.0716, 0.313], ["O", "4a", 0.3855, 0.2904, 0.3676], ["N", "4a", 0.1472, 0.1714, 0.1143], ["Cl", "4a", 0.3311, 0.3638, 0.8694], ["Cl", "4a", 0.5075, 0.1158, 0.8799]], "relaxed_in": "r²SCAN+rVV10", "starting_structure": "a measured one from the Crystallography Open Database"}, "ground_state": {"method": "r²SCAN+rVV10", "program": "dft", "energy_above_hull_meV_per_atom": 268, "band_gap_eV": 3.85, "magnetic_order": "none"}, "notes_on_the_results": {"notes": ["Spin–orbit coupling doesn't change the gap in r²SCAN on this structure, and so is taken not to change HSE06's.", "The remaining notes are on the crystal's structure and ground state.", "Its volume ends 6% smaller than in the measured structure from which it began. The calculation leaves out thermal and zero-point expansion."]}, "run_times": {"this_property": ["HSE06 single point with band energies (32 atoms, 20 k-points, bands at 5 k-points): 31 s on 16 vCPUs (AMD EPYC).", "r²SCAN single point (32 atoms, 24 k-points): 11 s on 4 vCPUs (Intel Xeon).", "r²SCAN single point (32 atoms, 120 k-points): 9 s on 16 vCPUs (AMD EPYC).", "r²SCAN single point with band energies, 2 runs (32 atoms, 24 k-points): 12 s (bands at 46 k-points) and 14 s (bands at 80 k-points) on 16 vCPUs (AMD EPYC).", "r²SCAN single point with band energies (32 atoms, 24 k-points, bands at 8 k-points): 34 s on 4 vCPUs (Intel Xeon).", "r²SCAN+SOC single point with band energies (32 atoms, 24 k-points, with a search for the band edges over many further k-points): 54 s on 16 vCPUs (AMD EPYC).", "Together these used 35 vCPU-minutes.", "Of these, the runs added for a study of the band edges with spin–orbit coupling (methods run: r²SCAN, r²SCAN+SOC) used 27 vCPU-minutes.", "A calculation may also rest on runs that weren't added for it."]}}